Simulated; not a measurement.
{"formula": "TlInGeCl6", "space_group": "P312", "property": "effective masses", "method": {"name": "r²SCAN+rVV10 without spin–orbit coupling or phonons, as the bare bands' conductivity masses, averaged over each edge's carriers at 300 K", "program": "The DFT code and BoltzTraP2 26.3.1", "known_error": "In our tests against HSE06 with spin–orbit coupling, r²SCAN's mean masses were 8% off for the electrons of 12 semiconductors and 13% off for the holes of nine, which were mostly too light."}, "notes": ["A carrier's mass is the harmonic mean over directions.", "The distance to the next band is the least at one k-point, among the states within 0.1 eV of the edge.", "Spin–orbit coupling on its heavy atoms can change the masses markedly.", "Coordinates of k are in the reciprocal axes of the conventional cell.", "The remaining notes are on the crystal's structure and ground state.", "Without spin–orbit coupling, the gap in r²SCAN+rVV10 of a halide of Tl or Pb is typically about 10% too narrow.", "With spin–orbit coupling a gap in r²SCAN+rVV10 is usually too narrow, so it needn't be nearer the real one than the gap without."], "values": {"electron_mass_mₑ": 1.2, "electron_masses_by_direction_mₑ": {"in the ab plane": 1.4, "along c": 0.97}, "electron_density_of_states_mass_mₑ": 1.8, "effective_density_of_conduction_states_at_300_K_per_cm3": 6.2e+19, "conduction_bottom_at": "near k = (0.33, 0.33, 0.31)", "distance_to_the_next_conduction_band_eV": 1.04, "hole_mass_mₑ": 2.5, "hole_masses_by_direction_mₑ": {"in the ab plane": 2.8, "along c": 2.1}, "hole_density_of_states_mass_mₑ": 2.4, "effective_density_of_valence_states_at_300_K_per_cm3": 9.6e+19, "valence_top_at": "Γ", "distance_to_the_next_valence_band_eV": 1.23}, "structure": {"cell": {"a": 6.761, "c": 6.748}, "sites": [["Tl", "1a", 0, 0, 0], ["In", "1d", "1/3", "2/3", 0.5], ["Ge", "1f", "2/3", "1/3", 0.5], ["Cl", "6l", 0.0154, 0.3793, 0.2806]], "relaxed_in": "r²SCAN+rVV10", "starting_structure": "a calculated one from the Alexandria database"}, "ground_state": {"method": "r²SCAN+rVV10", "program": "dft", "energy_above_hull_meV_per_atom": 52, "magnetic_order": "none"}, "run_times": {"this_property": ["r²SCAN+rVV10 single point with band energies, 3 runs (9 atoms, 4×4×4 k-mesh): from 11 s (bands at 1 k-point) to 24 s (bands at 47 k-points) on 4 vCPUs (Intel Xeon), summing to 48 s.", "r²SCAN+rVV10 single point with band energies, 3 runs (9 atoms, 4×4×4 k-mesh): from 19 s to 49 s (both of those: bands at 320 k-points) on 16 vCPUs (Intel Xeon), summing to 89 s.", "BoltzTraP2, band interpolation and Boltzmann transport (9 atoms, 2 bands, 188 irreducible k-points): 3 s on 4 vCPUs (Intel Xeon).", "Together these used 27 vCPU-minutes."]}}